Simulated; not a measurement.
{"series": "The residual resistivity of Ta (bcc) with Zr on sites of Ta", "what_changes": "their number", "about": "These values are gathered from the members' own records, and the series may have further members that aren't given here. A pair of members is compared in the methods that have both. The methods disagree on it if two put it in opposite orders, each by more than any stated margin, and it's otherwise too close to tell if one is within that margin. Signs are counted likewise. A percentage is null where the mean size is within the margin. Agreement between methods doesn't show that they're right.", "quantities": [{"quantity": "the residual resistivity, in µΩ·cm", "methods_and_checks": ["The Kubo–Greenwood formula on plane-wave DFT in VASP, with our own extrapolation from an added scattering rate η to none, in three random supercells of about 200 sites, with their atoms at rest after relaxations by a learned potential and then PBEsol. The cells' scatter leaves a value unsure by several per cent or more, in all the methods alike, so close members' order is unsure. We didn't calculate whether a crystal would hold so much disorder. We compared about 680 of our results with about 3 defects for each 100 sites, in PBEsol, with the dilute limit by another method and program, which they needn't match exactly. In hosts with ample carriers, about 530 defects with no spin gave a median of 0.99 times that limit, with four fifths between 0.78 and 1.22 times, and all between 0.3 and 2.5. Another 70 weak scatterers, whose limit is under 5 µΩ·cm, gave 0.8 to 2.3 times, and 34 that were run with spin 0.2 to 1.9. In semimetals and other hosts with few carriers, 46 gave 0.1 to 3.3 times. That leaves out the cases that we call unresolved and ten whose guests lay in another place, and no larger amount was compared. The functionals share these errors, so their spread is no bound on them. This method narrowly passed its lab check on crystals. r²SCAN (or PBEsol, for three with moments) was off by a factor of 1.32 on average, where our limit for passing is 1.35, against the measured residual resistivities of 21 crystals with 2 to 26% of vacancies or solutes. It gave 0.6 to 1.3 times the measured value, but 3.5 times for one nitride whose perfect crystal is unstable. It put in the right order all ten pairs that differ only in amount, and whose measured values differ by over 20%. None had interstitials or exchanged atoms, and none was of NiAl, TiN, Ru, Mo, Rh or Ir."], "members": [{"member": "3.0 for each 100 of all its sites", "note": "Spin–orbit coupling, which these values lack, raised the resistivity of a lone defect of their sort by 19% in our other runs.", "r²SCAN": 3.0, "PBEsol": 2.7, "LDA": 2.6}, {"member": "12.0 for each 100 of all its sites", "note": "Spin–orbit coupling, which these values lack, raised the resistivity of a lone defect of their sort by 19% in our other runs.", "r²SCAN": 12.2, "PBEsol": 10.5, "LDA": 9.9}], "agreement": {"margin": 2.0, "all methods": {"on_each_member's_sign": {"agree": 2, "disagree": 0}, "on_each_pair's_order": {"agree": 1, "disagree": 0}}, "PBEsol against r²SCAN": {"on_each_member's_sign": {"agree": 2, "disagree": 0}, "on_each_pair's_order": {"agree": 1, "disagree": 0}, "mean_difference": -1.0, "mean_absolute_difference_as_percent_of_the_mean_size": 13.2, "mean_absolute_difference_in_changes_between_members_as_percent_of_their_mean_size": 15.2}, "LDA against r²SCAN": {"on_each_member's_sign": {"agree": 2, "disagree": 0}, "on_each_pair's_order": {"agree": 1, "disagree": 0}, "mean_difference": -1.35, "mean_absolute_difference_as_percent_of_the_mean_size": 17.8, "mean_absolute_difference_in_changes_between_members_as_percent_of_their_mean_size": 20.7}}}]}